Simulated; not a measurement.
{"formula": "CsTlHgCl4", "space_group": "P2_1/m", "property": "electric field gradients and quadrupole couplings", "method": {"name": "r²SCAN+rVV10", "program": "dft", "known_error": "These runs use's own PAW data, which differ from the ground state's."}, "notes": ["The gradients are for atoms at rest. Vzz is the tensor's principal value of largest size. A coupling is the size of eQVzz/h, for the isotope's tabulated quadrupole moment Q (Stone, IAEA, INDC(NDS)-0833, 2021). A site's number counts its element's sites in the structure's order.", "Spin–orbit coupling is left out, which can move the gradients at and beside Tl and Hg. In our tests it moved some heavy elements' by next to nothing, and Bi's in Bi₂Se₃ by over half.", "We haven't compared a gradient at Tl and Hg with measurement, so the known error doesn't cover it.", "The remaining notes are on the crystal's structure and ground state.", "Without spin–orbit coupling, the gap in r²SCAN+rVV10 of a halide of Tl or Pb is typically about 10% too narrow."], "caution": "The crystal's structure or ground state is in some doubt; see the notes after the results.", "structure": {"cell": {"a": 6.262, "b": 7.294, "c": 10.547, "beta": 115.77}, "sites": [["Cs", "2e", 0.1872, 0.25, 0.4198], ["Tl", "2e", 0.35, 0.25, 0.9926], ["Hg", "2e", 0.724, 0.25, 0.8027], ["Cl", "2e", 0.8364, 0.25, 0.6105], ["Cl", "2e", 0.9023, 0.25, 0.0625], ["Cl", "4f", 0.5757, 0.0145, 0.2558]], "relaxed_in": "r²SCAN+rVV10", "starting_structure": "a calculated one from the Alexandria database"}, "values": {"sites": {"Cs": {"Vzz_1e21_V_per_m2": -1.25, "asymmetry": 0.73, "isotope": "133Cs", "quadrupole_coupling_size_MHz": 0.104, "highest_NQR_line_MHz": 0.021}, "Tl": {"Vzz_1e21_V_per_m2": -9.12, "asymmetry": 0.31}, "Hg": {"Vzz_1e21_V_per_m2": -19.0, "asymmetry": 0.04, "Vzz_axis": "towards a neighbouring Cl", "isotope": "201Hg", "quadrupole_coupling_size_MHz": 178, "highest_NQR_line_MHz": 88.9}, "Cl1": {"Vzz_1e21_V_per_m2": 18.4, "asymmetry": 0.08, "isotope": "35Cl", "quadrupole_coupling_size_MHz": 36.4, "highest_NQR_line_MHz": 18.2}, "Cl2": {"Vzz_1e21_V_per_m2": 14.0, "asymmetry": 0.2, "isotope": "35Cl", "quadrupole_coupling_size_MHz": 27.7, "highest_NQR_line_MHz": 13.9}, "Cl3": {"Vzz_1e21_V_per_m2": 9.48, "asymmetry": 0.47, "isotope": "35Cl", "quadrupole_coupling_size_MHz": 18.7, "highest_NQR_line_MHz": 9.7}}}, "ground_state": {"method": "r²SCAN+rVV10", "program": "dft", "energy_above_hull_meV_per_atom": 36, "magnetic_order": "none"}, "notes_on_the_results": {"notes": ["The remaining notes are on the crystal's structure and ground state.", "The crystal's relaxation moved far from the starting structure."]}, "run_times": {"this_property": ["r²SCAN+rVV10 single point with electric field gradients (14 atoms, 90 k-points): 2.0 min on 4 vCPUs (Intel Xeon)."]}}